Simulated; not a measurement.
{"material": "amorphous C₄₃Si₃₁H₂₆ at 2.373 g/cm³", "nominal_atomic_percent": {"C": 43.0, "H": 26.0, "Si": 31.0}, "how_its_cells_were_made": "Learned potentials (NEPs) cooled 6 melts of about 123 atoms (starting temperature 3500 to 4000 K) at 7.9 to 35 K/ps, at the stated density. Of several coolings of each, the amorphous one of lowest energy was annealed by the learned potential PET-MAD. The amorphous ones were 6 from the NEP fitted to PBEsol. VASP, in r²SCAN+rVV10 without spin, then relaxed each glass's atoms at 0 K. Springs hindered gas molecules from forming while it was hot. The density is an input. So fast a quench leaves far more dangling bonds than a real film has, and the composition may really crystallise or unmix.", "cells": 6, "density": {"method": "It's an input.", "g_per_cm3": 2.37}, "pressure": {"method": "The static pressure at that density, in r²SCAN+rVV10 by our DFT code.", "known_error": "It was within 1.5 GPa of VASP's in 19 films. It depends on the quench, and isn't a prediction of a deposited film's stress.", "gpa": -1.1}, "thermal_conductivity": {"method": "Calculated by the harmonic theory of Allen and Feldman, in r²SCAN+rVV10 without spin, by our plane-wave PAW DFT code. That relaxed each cell's atoms again at its volume, to 0.003 eV/Å, and found its force constants by perturbation theory, at 500 eV and the k-point (¼, ¼, ¼). They were interpolated to 4×4×4 wavevectors, with the long-ranged forces of the Born charges. Those forces are left out in cell 5, where the filled and empty levels at that k-point, which may be a defect's, lie within 0.5 eV, and the levels there are smeared by 0.05 eV. A mode's diffusivity sums its couplings to the others by the heat flux, and we gave that sum's delta function a Gaussian's standard deviation of 1.8 to 1.9 meV, which is four spacings of the lower half of the modes. The modes have Bose–Einstein statistics, and the structure is frozen at every temperature. Anharmonicity, the long free paths of sound waves, any electrons' heat and a film's interfaces are left out.", "known_error": "It failed its check, and can read far too low. For 17 films of silicon nitride, silicon and carbon at room temperature, it gave a median 0.7 of the measured value, and 0.4 to 1.0 for eight in ten. It told them apart no better than one constant does. Hydrogenated silicon came out at a third of the measured value, and a bulk diamond-like carbon at under a tenth. Three carbon films read 0.8 to 1.5 at room temperature, and 0.4 to 0.9 at 100 K.", "numerical_tests": "In tests on ten networks' cells, more k-points moved the value at 300 K by 1% or less, and the Born charges' forces by up to 3%. Twice the atoms raised silicon's by 11%. VASP's force constants, with our own sum, agreed within about 1% in one cell.", "cautions": ["Some of these results are doubtful; see the notes after them."], "at_300_k_w_per_m_k": 1.03, "its_standard_error_over_the_cells": 0.02, "by_cell_at_300_k_w_per_m_k": {"1": 1.06, "2": 1.09, "3": 0.998, "4": 1.05, "5": 1.04, "6": 0.954}, "thermal_diffusivity_at_300_k_mm2_per_s": 0.526, "by_temperature_w_per_m_k": {"100 K": 0.411, "150 K": 0.647, "200 K": 0.819, "250 K": 0.942, "300 K": 1.03, "400 K": 1.15, "500 K": 1.21, "600 K": 1.25}, "notes_on_the_results": {"cautions": ["In cell 1, halving or doubling the Gaussian changes the value at 300 K by 10%.", "In every cell, halving or doubling the Gaussian changes the value at 100 K by 15 to 23%."]}}, "minimum_thermal_conductivity": {"method": "Cahill and Pohl's formula, for comparison, with the speeds of sound from Voigt's averages of VASP's r²SCAN+rVV10 elastic constants. For those a learned potential proposed how the ions follow a strain.", "known_error": "For 17 films, the value at 300 K was a median 0.75 of the measured one, and 0.55 to 1.5 for eight in ten. It told them apart no better than one constant does.", "longitudinal_and_transverse_speeds_km_per_s": [9.55, 5.82], "at_300_k_w_per_m_k": 1.7, "at_high_temperature_w_per_m_k": 2.6}, "thermodynamics": {"method": "Our harmonic sums over the same r²SCAN+rVV10 modes of our DFT code, at constant volume.", "known_error": "They weren't checked against measurements. They leave out anharmonicity, expansion, the glass transition and the configurational entropy.", "heat_capacity_j_per_g_k": {"100 K": 0.173, "150 K": 0.346, "200 K": 0.521, "250 K": 0.684, "300 K": 0.827, "400 K": 1.05, "500 K": 1.2, "600 K": 1.31}, "vibrational_entropy_at_300_k_j_per_k_and_mole_of_atoms": 8.08, "zero_point_energy_mev_per_atom": 157.0}, "vibrations": {"method": "Our sums over the same harmonic r²SCAN+rVV10 modes and Allen–Feldman diffusivities of our DFT code, with the cells pooled. A participation ratio is 1 where all atoms share a mode's energy equally.", "known_error": "They weren't checked against measurements. In four cells of various glasses, VASP's wavenumbers agreed within about 5 cm⁻¹ (root mean square). So small a cell describes the lowest band poorly, and overstates a localised mode's participation ratio.", "columns": ["per cent of the modes", "their mean diffusivity in mm²/s", "per cent of the conductivity at 300 K", "their mean participation ratio at Γ", "per cent of the infrared intensity at Γ, by the Born charges of cells 1, 2, 3, 4 and 6"], "by_wavenumber_per_cm": {"0 to 200": [5.1, 1.491, 29.7, 0.32, 0.6], "200 to 400": [20.5, 0.672, 47.1, 0.35, 2.9], "400 to 600": [15.7, 0.366, 15.3, 0.32, 8.6], "600 to 800": [20.6, 0.157, 5.5, 0.25, 46.2], "800 to 1000": [18.1, 0.11, 2.2, 0.15, 31.8], "1000 to 1200": [7.7, 0.031, 0.2, 0.06, 5.6], "1200 to 1400": [2.7, 0.005, 0.0, 0.03, 1.0], "1400 to 1600": [1.1, 0.005, 0.0, 0.03, 0.1], "2000 to 2200": [0.6, 0.001, 0.0, 0.01, 1.3], "2200 to 2400": [0.2, 0.0, 0.0, 0.01, 0.3], "2800 to 3000": [3.1, 0.001, 0.0, 0.01, 0.9], "3000 to 3200": [4.7, 0.001, 0.0, 0.01, 0.6], "3200 to 3400": [0.1, 0.0, 0.0, 0.01, 0.0]}}, "dielectric_response": {"method": "Perturbation theory in r²SCAN+rVV10 by our DFT code, on a shifted 2×2×2 mesh, with the ions' part from the harmonic modes at Γ. One soft mode can dominate that part in a cell, so these are medians over cells 1, 2, 3, 4 and 6.", "known_error": "These weren't checked against measurements, and defect levels in a quenched cell's gap can inflate them. In 16 cells the electronic constant was a median 7% above that of a method in VASP, and the static one 11%.", "electronic_dielectric_constant": 6.02, "static_dielectric_constant": 8.71, "mean_born_charges_e": {"C": -1.8, "H": -0.05, "Si": 2.51}}, "run_times": ["r²SCAN+rVV10 relaxation, perturbation theory with a field and Allen–Feldman sums in our DFT code, 5 runs (122 to 123 atoms): 736 to 881 s each on 16 vCPUs (AMD EPYC).", "r²SCAN+rVV10 relaxation, perturbation theory and Allen–Feldman sums in our DFT code (123 atoms): 645 s on 16 vCPUs (AMD EPYC)."]}